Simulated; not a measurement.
{"material": "amorphous Si₃₆La₁₄Te₅₀ oxide", "nominal_atomic_percent": {"La": 4.78, "O": 65.87, "Si": 12.29, "Te": 17.06}, "how_its_cells_were_made": "The learned potential PET-MAD-S 1.6 cooled 6 melts of about 99 atoms (starting temperature 3400 to 4100 K) at 74 to 89 K/ps, with its pressure corrected to DFT's, to 45% of their starting temperature, and then to 300 K in a few ps. VASP, in r²SCAN+rVV10 without spin, then relaxed each glass's atoms and volume at 0 K. Springs kept the hot anions from pairing. So fast a quench leaves more disorder than a real glass has, and the composition may really crystallise or unmix.", "cell": "Number 2 of 6. One cell's values scatter about the glass's.", "atoms_in_the_cell": {"La": 6, "O": 67, "Si": 12, "Te": 17}, "structure": {"method": "A learned potential's quench, last relaxed in r²SCAN+rVV10 by our DFT code.", "cubic_cell_side_angstrom": 11.635, "positions_angstrom": {"La": [[10.62, 4.69, 6.16], [3.33, 8.76, 3.81], [6.8, 9.53, 6.75], [5.12, 3.59, 2.66], [2.94, 5.95, 0.19], [10.02, 8.99, 3.17]], "O": [[1.06, 1.34, 2.76], [6.24, 2.82, 4.67], [8.87, 5.3, 11.04], [9.06, 5.62, 7.5], [7.32, 6.62, 1.43], [3.65, 1.79, 7.76], [4.7, 6.05, 1.82], [6.74, 5.23, 3.66], [10.54, 11.35, 2.77], [3.67, 4.04, 6.03], [0.78, 4.62, 0.49], [8.58, 8.34, 7.47], [7.28, 3.66, 1.2], [8.85, 4.45, 4.56], [5.27, 10.21, 4.64], [0.11, 5.0, 9.1], [1.72, 10.96, 0.93], [5.11, 11.14, 7.63], [4.1, 6.16, 9.8], [10.77, 2.56, 1.45], [9.99, 0.71, 6.59], [10.86, 7.15, 6.76], [1.03, 0.86, 6.99], [11.05, 7.08, 1.96], [8.42, 1.43, 8.51], [9.28, 9.03, 1.05], [7.92, 9.75, 4.28], [3.55, 6.76, 5.03], [7.32, 0.38, 6.31], [1.88, 7.75, 7.14], [3.76, 3.66, 0.58], [2.45, 11.0, 3.43], [1.4, 5.25, 6.01], [8.52, 2.86, 6.3], [11.22, 5.13, 3.93], [9.98, 10.1, 10.27], [2.84, 3.8, 3.44], [4.31, 9.99, 1.87], [4.99, 10.53, 10.91], [6.1, 2.34, 7.83], [8.8, 7.14, 3.84], [1.51, 2.13, 0.19], [6.88, 6.42, 9.49], [10.2, 7.3, 9.33], [7.29, 3.43, 9.89], [1.03, 7.14, 10.73], [3.7, 1.62, 10.54], [3.41, 1.24, 1.61], [7.53, 10.64, 11.54], [8.7, 1.75, 2.83], [1.02, 10.09, 10.2], [5.85, 8.17, 3.08], [2.92, 1.38, 5.09], [5.33, 7.6, 7.43], [5.46, 8.16, 0.44], [1.7, 2.85, 9.15], [0.71, 7.87, 4.24], [3.06, 8.9, 11.27], [2.19, 7.96, 1.79], [7.02, 10.01, 9.16], [6.14, 1.37, 1.9], [6.43, 0.93, 10.12], [11.06, 2.72, 7.91], [11.2, 0.33, 9.03], [11.05, 2.96, 10.59], [11.36, 9.57, 7.97], [2.34, 10.18, 5.87]], "Si": [[2.16, 0.31, 2.12], [8.48, 1.34, 6.87], [11.32, 10.36, 9.38], [5.84, 7.19, 1.75], [3.13, 2.22, 0.33], [0.23, 3.11, 0.38], [4.43, 9.47, 0.37], [9.52, 7.12, 7.81], [7.05, 2.05, 9.12], [6.44, 10.96, 10.31], [0.15, 3.37, 9.23], [11.19, 1.08, 7.61]], "Te": [[5.3, 7.51, 9.29], [7.76, 1.82, 1.17], [3.03, 6.03, 6.64], [6.43, 10.09, 3.19], [7.18, 4.18, 5.49], [8.55, 9.09, 10.99], [8.5, 5.6, 2.86], [1.27, 9.14, 0.35], [11.06, 6.13, 10.62], [1.54, 0.04, 5.1], [7.08, 5.03, 10.96], [5.21, 1.06, 6.65], [10.69, 1.53, 3.1], [2.58, 1.12, 9.08], [2.19, 3.33, 5.09], [0.42, 8.64, 6.41], [0.73, 6.31, 3.03]]}}, "density": {"method": "The volume that VASP's r²SCAN+rVV10 gave after the learned potential's quench.", "known_error": "It was 4% from the measured density (root mean square) in 45 oxide glasses and dense films.", "g_per_cm3": 4.65}, "thermal_conductivity": {"method": "Calculated by the harmonic theory of Allen and Feldman, in r²SCAN+rVV10 without spin, by our plane-wave PAW DFT code. That relaxed the cell's atoms again at its volume, to 0.003 eV/Å, and found its force constants by perturbation theory, at 500 eV and Γ. They were interpolated to 4×4×4 wavevectors, with the long-ranged forces of the Born charges. A mode's diffusivity sums its couplings to the others by the heat flux, and we gave that sum's delta function a Gaussian's standard deviation of 1 meV, which is four spacings of the lower half of the modes. The modes have Bose–Einstein statistics, and the structure is frozen at every temperature. Anharmonicity, the long free paths of sound waves, any electrons' heat and a film's interfaces are left out.", "known_error": "It usually reads low, and it failed its check on films. For about 55 bulk oxide glasses at room temperature, it gave a median 0.8 of the measured value, and 0.65 to 1.1 for eight in ten. About a quarter of those were measured as diffusivities, which we multiplied by our own heat capacities. For 19 oxide and nitride films the median was 0.8 too, but that range was 0.5 to 1.6, and it predicted the changes between one laboratory's films no better than assuming none. In–Zn and In–Ga–Zn oxides read 0.45 to 0.75, and no oxide of Hf or Zr could be checked. Other temperatures are nearly unchecked, and the cold values can be much lower still, as Si₃N₄'s was at 100 K.", "at_300_k_w_per_m_k": 0.491, "along_x_y_and_z_at_300_k_w_per_m_k": [0.493, 0.501, 0.479], "by_temperature_w_per_m_k": {"100 K": 0.297, "150 K": 0.378, "200 K": 0.43, "250 K": 0.465, "300 K": 0.491, "400 K": 0.524, "500 K": 0.544, "600 K": 0.557}}, "dielectric_response": {"method": "Perturbation theory in r²SCAN+rVV10 by our DFT code, on a shifted 2×2×2 mesh, with the ions' part from the harmonic modes at Γ. One soft mode can dominate that part in a cell.", "known_error": "These weren't themselves checked against measurements. In 356 oxide cells both constants were a median 2% above those of a method in VASP, whose static constant erred by about 25% against measured oxides. That one was 1.6 to 1.8 times too high for five of nine films with much La or Zr, and only 0.4 to 0.6 of the four highest measured constants, those of Nb₂O₅, SrTa₂O₆, LaLuO₃ and a bismuth borate.", "electronic_dielectric_constant": 3.55, "static_dielectric_constant": 11.8, "mean_born_charges_e": {"La": 4.2, "O": -2.0, "Si": 3.55, "Te": 3.88}}, "run_times": ["r²SCAN+rVV10 relaxation, perturbation theory with a field and Allen–Feldman sums in our DFT code (102 atoms): 632 s on 16 vCPUs (AMD EPYC)."]}